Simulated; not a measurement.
{"property": "adsorption energy", "adsorbate": "Si2H6", "adsorbate_name": "disilane", "adsorbate_formula": "H6Si2", "surface": "bare Ir(111)", "series": ["Adsorption of Si2H6 on the close-packed faces of bare metals, changing the metal"], "definition": "The energy of the slab with one adsorbate, less those of the relaxed clean slab and the free adsorbate, so that a negative one means binding. It has no zero-point, thermal or spin–orbit term.", "method": "Plane-wave PAW DFT, with a dipole correction and Gaussian smearing of 0.2 eV, extrapolated to none. r²SCAN+rVV10 relaxed the slabs at a cutoff of 570 eV with a shifted 2×2 mesh, and their energies are single points with a shifted 3×3 mesh. rev-vdW-DF2, vdW-DF2 and RPBE each relaxed the lowest structure and its references again, with no search of its own (so a looser form may be lower in it) and with the slab scaled to its own lattice, at 510 eV (570 for vdW-DF2). The free adsorbate is in a box, at Γ with 0.01 eV of smearing. The DFT code's cutoffs are the middle of a smooth edge, and its single points have its search for lower electronic states. The slab's runs have no spin.", "slab": "The slab was cut from the bulk crystal, with 4 atomic layers. The lowest 2 are held at the bulk's places. Its cell has 64 Ir, and one adsorbate on one side, which is 0.98 per nm².", "search": "The learned potential PET-MAD with D3 and another learned potential proposed poses from 240 starts and 48 further moves. DFT took a few steps in 7 trials, and went on to relax 4. The search was for the whole molecule, and didn't look for its reactions, whose products may lie much lower. Starts were put in contact, so a barrier may lie between the gas and a structure here.", "known_errors": "Against 21 measured energies of atoms, CH₃, CO and NO on late transition metals, most at a higher coverage than ours, r²SCAN+rVV10 failed our check. It missed them by 0.55 eV on average (23% of their mean), always binding too strongly, and changes between like cases by 0.14 eV (38%). The other methods' errors in the energies were 20% in rev-vdW-DF2, 8% in vdW-DF2 and 8% in RPBE. For CO and NO alone r²SCAN+rVV10's error was 51%, and it put CO on another site on 4 of 5 metals where it is measured on top. None of those adsorbates had Si. Against the RPA on its own structures, on Cu, Ru, Mo and TiN, r²SCAN+rVV10 bound molecules more strongly by 0.42 eV on average (44%, in 38 cases), and atoms and radicals by 0.45 eV (12%, in 17). rev-vdW-DF2 did so by 21% and 13%. In 70 random cases, two searches that were at least as thorough as this one differed by over 0.05 eV in five (by up to 1.2 eV, or about 50%), and in a sixth only one of them found a minimum with the molecule whole. So a lower structure is missed in a few per cent or more. In 25 cases, 1.3 to 2 times the area moved the energy by 0.02 eV on average (1%), and 0.19 at most. On ten metallic faces two more held layers moved CO's and O's energies by 0.06 eV on average (2%), and by 0.13 at most. ", "outcome": "No start stayed whole when DFT relaxed it, even one that began with no bond to the surface, so there is no value for the whole adsorbate. The rest is for the lowest product of those starts or of the same at other sites, which needn't be the lowest that there is.", "energy_of_that_product_eV": {"r²SCAN+rVV10": -6.15, "rev-vdW-DF2": -5.35, "vdW-DF2": null}, "why_null": {"vdW-DF2": "It didn't keep this form in that functional. It is split into 2 × SiH (bonded to the surface's Ir) and 4 × H (bonded to the surface's Ir). Within the adsorbate 4 Si–H and 1 Si–Si bonds opened."}, "in_r²SCAN+rVV10": {"geometry": {"about": "A bond here is a distance within 0.4 Å of the sum of two covalent radii, or 0.3 Å with H.", "binding": "It is split into H2Si2 (bonded to the surface's Ir) and 4 × H (bonded to the surface's Ir). Within the adsorbate 4 Si–H bonds opened.", "bonds_to_the_surface": {"adsorbate Si (which had bonds to 3 H and 1 Si) to surface Ir": {"ang": [2.26, 2.28, 2.32, 2.32, 2.34, 2.34], "bond_index_ICOBI": [0.67, 0.55, 0.53, 0.51, 0.5, 0.51]}, "adsorbate H (which had bonds to 1 Si) to surface Ir": {"ang": [1.6, 1.6, 1.6, 1.79, 1.92, 1.95], "bond_index_ICOBI": [0.49, 0.51, 0.5, 0.27, 0.2, 0.18]}}, "height_of_its_lowest_Si_over_the_outermost_Ir_ang": 1.73, "its_most_changed_bonds_free_and_adsorbed_ang": {"Si–Si": [[2.335, 2.894]], "Si–H": [[1.485, 1.479], [1.485, 1.483]]}, "largest_move_in_the_slab_but_for_H_ang": {"Ir": 0.22}, "shortest_distance_to_its_periodic_images_ang": 3.57}, "rVV10's_term_within_the_whole_eV": -0.57, "bader_charges_e": {"warning": "Some basins in these runs were ill defined or lay off the nuclei, so these charges are less sure than usual.", "net_on_the_adsorbate's_atoms": 2.61, "at_its_closest_bonds_before_and_after": {"adsorbate Si (which had bonds to 3 H and 1 Si)": [2.05, 2.1], "adsorbate H (which had bonds to 1 Si)": [-0.68, -0.06], "surface Ir": [-0.07, -0.53]}}, "dipole_of_the_free_adsorbate_debye": 0.0, "work_function_clean_and_covered_eV": [5.63, 4.66], "d_band_centre_of_the_clean_site_from_the_fermi_level_eV": {"Ir": -2.32}, "structure": {"about": "In Å, from the slab's nearest atom, with z along the outward normal.", "cell_ang": [[10.844, 0.0, 0.0], [-5.422, 9.391, 0.0], [0.0, 0.0, 28.0]], "adsorbate": ["Si 0.03 -1.62 1.61", "H 1.93 -2.74 1.53", "H -0.01 0.60 1.48", "H 0.11 -1.57 3.09", "Si -1.44 -4.11 1.62", "H 0.50 -5.13 1.55", "H -4.05 -5.55 0.93", "H -1.40 -4.16 3.10"], "nearest_atoms_of_the_slab": ["Ir 0.00 0.00 0.00", "Ir 0.08 -4.89 0.02", "Ir 1.48 -2.49 0.02", "Ir -2.75 -4.84 -0.08", "Ir -5.45 -4.79 -0.15", "Ir -4.04 -7.16 -0.16", "Ir -1.41 -2.43 -0.01", "Ir -1.38 2.26 -0.18", "Ir 4.11 -2.45 -0.17", "Ir 1.37 -7.19 -0.17", "Ir 2.76 -4.83 -0.17", "Ir 2.76 -0.10 -0.17", "Ir -1.33 -7.20 -0.18", "Ir -2.75 -0.10 -0.17", "Ir -4.09 -2.42 -0.17", "Ir -4.05 -4.03 -2.34", "Ir -2.70 -6.37 -2.34", "Ir -5.41 -6.38 -2.35"]}}, "as_the_other_functionals_relaxed_it": {"rev-vdW-DF2": {"lattice_longer_by_percent": 0.6, "bond_from_its_Si_to_Ir_ang": 2.28}, "RPBE": {"lattice_longer_by_percent": 1.4, "bond_from_its_Si_to_Ir_ang": 2.29}}, "orbital_levels_from_the_vacuum_eV": {"about": "An empty level within 1.2 eV of the vacuum is left out.", "r²SCAN+rVV10": {"free_adsorbate": {"highest_filled": -7.5}}}, "runs_below": "They are those on the slab with its adsorbate, and any that ran out of memory. The references' had like inputs, and are left out with their warnings. The first steps were stopped after six on purpose, which the DFT code can call a failure.", "run_times": ["relaxations with a learned potential, and not DFT (72 atoms): 41 s on one shared H100.", "search for poses with the learned potential PET-MAD-S 1.6.0 and D3 (72 atoms): 1,043 s on 16 vCPUs (AMD EPYC).", "r²SCAN+rVV10 first steps from several poses in the DFT code, 2 runs (72 atoms): 347 to 784 s each on 8 vCPUs (AMD EPYC).", "r²SCAN+rVV10 relaxation, 2 runs (72 atoms): 172 to 905 s each on 8 vCPUs (AMD EPYC).", "r²SCAN+rVV10 single point, 2 runs (72 atoms): 459 to 771 s each on 8 vCPUs (AMD EPYC).", "rev-vdW-DF2 relaxation (72 atoms): 127 s on 8 vCPUs (AMD EPYC).", "rev-vdW-DF2 single point (72 atoms): 124 s on 8 vCPUs (AMD EPYC).", "vdW-DF2 relaxation (72 atoms): 483 s on 8 vCPUs (AMD EPYC).", "vdW-DF2 single point (72 atoms): 139 s on 8 vCPUs (AMD EPYC).", "RPBE relaxation (72 atoms): 98 s on 8 vCPUs (AMD EPYC).", "RPBE single point (72 atoms): 110 s on 8 vCPUs (AMD EPYC)."]}